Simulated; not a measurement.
{"formula": "CaAg4In8", "space_group": "I4/mmm", "property": "optical response and colour of a metal", "method": {"name": "r²SCAN", "program": "dft", "known_error": "In our tests on 21 metals, its reflectance near 633 nm missed the measured one by 4 percentage points in the median, but by 19 to 28 in copper, TiN and AuAl₂, and in an earlier test by 38 in VN."}, "notes": ["The spectrum is that of independent particles, without local fields or spin–orbit coupling. The free electrons' damping isn't calculated, but taken as 0.1 eV. The transitions between bands are smeared by 0.1 eV, and their lifetimes, which would smooth peaks and dips, are left out.", "A reflectance is a flat surface's at normal incidence, and the colour is that of its mirror reflection in daylight. They and ε are means over polarisations. The film is free-standing and has that mean ε, and the sunlight is AM1.5G. The sphere is far smaller than the wavelength, and a value for a range is a mean over photon energy.", "r²SCAN puts the filled d bands of Ag too high, so any transitions from them begin too low, in a true metal by some tenths of an eV.", "The lowest plasmon is taken as the first energy at which ε₁ rises through zero with an ε₂ under 2, or under 5 if that zero is sharp. The strongest peak of energy loss can lie far higher. Over 8 eV ε₁ often grazes zero, so the plasmon can be many eV wide, and another zero could have counted. Its energy hasn't been tested against measurement."], "values": {"unscreened_plasma_energy_of_free_electrons_eV": 5.27, "polarisation_of_plasmon_and_onset": "none, as they are those of the mean ε", "lowest_plasmon_eV": 10.87, "interband_onset_eV": null, "reflectance_percent": {"450 nm": 78, "550 nm": 75, "633 nm": 78, "650 nm": 78}, "permittivity_at_633_nm": {"ε1": -24, "ε2": 24}, "interband_ε2": {"0.5 eV": 105, "0.75 eV": 106, "1 eV": 92, "1.25 eV": 55, "1.5 eV": 38, "2 eV": 22, "3 eV": 8.9, "5 eV": 2.4}, "plasmonic_quality_−ε1/ε2_at_633_nm": 1.0, "colour_CIELAB": {"L*": 90, "a*": 2, "b*": -1, "C*": 2}, "sunlight_absorbed_by_an_opaque_piece_percent": 21, "daylight_through_a_10_nm_film_percent": 16, "width_of_hyperbolic_range_eV": 0.0, "absorption_of_a_small_sphere_in_water_um2_per_um3": {"400 to 700 nm": 8.8, "700 to 1350 nm": 2.1}, "mean_interband_ε2_from_800_to_2500_nm": 77}, "structure": {"cell": {"a": 10.023, "c": 5.873}, "sites": [["Ca", "2a", 0, 0, 0], ["Ag", "8f", 0.25, 0.25, 0.25], ["In", "8i", 0.3452, 0, 0], ["In", "8j", 0.2848, 0.5, 0]], "relaxed_in": "r²SCAN", "starting_structure": "a calculated one from the Alexandria database"}, "ground_state": {"method": "r²SCAN", "program": "dft", "energy_above_hull_meV_per_atom": 45, "magnetic_order": "none"}, "notes_on_the_results": {"notes": ["With the transitions between bands, the lowest plasmon lies at 10.87 eV, where the mean ε₁ rises through zero and ε₂, with the free electrons' part, is 0.65.", "The mean ε₂ of the transitions between bands is already over 1 at 0.3 eV, the lowest energy that is looked at, so no onset is given. A clear window, in which it stays under 1 just above the plasmon, is looked for only where the plasmon lies under 5 eV.", "At 633 nm, depending on the polarisation, it reflects 79% across c and 76% along c, a contrast of 3 points.", "The absorption of a small sphere of it in water has no strong, clear peak between 0.5 and 5 eV, but rises to 188 μm² per μm³ by 5 eV. The sphere's plasmon needs ε₁ near −3.5 and a small ε₂."]}, "run_times": {"this_property": ["r²SCAN single point with independent-particle optics (13 atoms, 180 k-points, 90-point k-mesh for the optics, 185 bands, k·p interpolation between the k-points): 86 s on 4 vCPUs (AMD EPYC)."]}}